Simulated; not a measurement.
{"formula": "V3Cr8Al", "space_group": "P3m1", "property": "plasma frequency and Fermi velocity", "method": {"name": "r²SCAN", "program": "The DFT code and BoltzTraP2 26.3.1", "known_error": "In our tests on 28 metals, its plasma frequencies missed the measured ones by 13% in the median and were mostly too high, most of all in the magnets Fe and FeSn, at 1.7 and 2.6 times the measured."}, "notes": ["BoltzTraP2 interpolated the bands from 423 irreducible k-points. The sums over the Fermi surface are at 300 K, without spin–orbit coupling. The plasma frequency is Drude's, unscreened. All electrons are taken to have one mean free path λ, which isn't calculated. Correlations that make electrons heavier are left out.", "The remaining notes are on the crystal's structure and ground state.", "r²SCAN puts the magnetic metals Cr, Fe and Co too low in energy beside many of their compounds, so one that has been made can seem unstable, most of all where that element is among its competing phases."], "values": {"plasma_frequency_eV": 2.75, "rms_fermi_velocity_1e5_m_per_s": 2.47, "resistivity_times_mean_free_path_1e-16_ohm_m2": 17.9, "lowest_plasma_frequency_eV": 1.86, "highest_plasma_frequency_eV": 3.1, "resistivity_times_mean_free_path_along_best_axis_1e-16_ohm_m2": 15.0, "resistivity_times_mean_free_path_along_worst_axis_1e-16_ohm_m2": 29.0}, "structure": {"cell": {"a": 4.713, "c": 7.728}, "sites": [["V", "1a", 0, 0, 0], ["V", "1a", 0, 0, 0.3826], ["V", "1b", "1/3", "2/3", 0.5018], ["Cr", "1c", "2/3", "1/3", 0.4413], ["Cr", "1c", "2/3", "1/3", 0.944], ["Cr", "3d", 0.4951, 0.5049, 0.1929], ["Cr", "3d", 0.8368, 0.1632, 0.6905], ["Al", "1b", "1/3", "2/3", 0.8775]], "relaxed_in": "r²SCAN", "starting_structure": "a guess, made by putting other elements into a known structure and scaling its cell"}, "ground_state": {"method": "r²SCAN", "program": "dft", "energy_above_hull_meV_per_atom": 290, "magnetic_order": "none"}, "notes_on_the_results": {"notes": ["The plasma frequency is 3.10 eV in the ab plane and 1.86 along c, with a root mean square of 2.75. On their own k-mesh, these sums have 0.59 states per eV and atom at the Fermi level.", "The resistivity times λ is 15.0 × 10⁻¹⁶ Ω m² in the ab plane and 29.0 along c, with a harmonic mean of 17.9."]}, "run_times": {"this_property": ["r²SCAN single point with band energies (12 atoms, 375 k-points, bands at 72 k-points): 31 s on 4 vCPUs (AMD EPYC).", "r²SCAN single point with band energies, 4 runs (12 atoms, 375 k-points): from 16 s (bands at 173 k-points) to 28 s (bands at 320 k-points) on 16 vCPUs (AMD EPYC), summing to 96 s.", "BoltzTraP2, band interpolation and Boltzmann transport, 3 runs (12 atoms, 10 bands): from 5 s (72 irreducible k-points) to 6 s (423 irreducible k-points) on 4 vCPUs (AMD EPYC), summing to 16 s.", "Together these used 29 vCPU-minutes."]}}